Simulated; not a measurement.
{"formula": "CaLa2Zn2", "space_group": "P4/mbm", "property": "a calculation that gave no result", "of": {"calculation": "the spins' linear response", "settings": {"transition": "Curie", "functional": "r2SCAN"}}, "method": {"name": "the spins' linear response, for the crystal as relaxed in r²SCAN", "program": "dft"}, "caution": "The crystal's structure or ground state is in some doubt; see the notes after the results.", "structure": {"cell": {"a": 8.729, "c": 3.855}, "sites": [["Ca", "2a", 0, 0, 0], ["La", "4h", 0.1629, 0.6629, 0.5], ["Zn", "4g", 0.3707, 0.8707, 0]], "relaxed_in": "r²SCAN", "starting_structure": "a calculated one from the Alexandria database"}, "ground_state": {"method": "r²SCAN", "program": "dft", "energy_above_hull_meV_per_atom": 46, "magnetic_order": "ferromagnetic", "kind_of_order_is_decided_in_this_method": false}, "notes_on_the_results": {"notes": ["The calculation in r²SCAN gave no ordering temperature. The response couldn't be completed, as happens where a moment dies on the finer mesh or the state is unstable, so there are no values.", "The remaining notes are on the crystal's structure and ground state.", "The magnetic order is undecided, since the lowest states are too close to rank with confidence. DFT often gives a metal weak moments that the real one lacks, so this one's may not be real."]}, "run_times": {"this_calculation": ["r²SCAN single point (10 atoms, 63 k-points, spin-polarised, light settings): 20 s on 4 vCPUs (AMD EPYC).", "r²SCAN single point with exchange couplings, stopped by an error (10 atoms, 324 k-points, spin-polarised): 76 s on 16 vCPUs (AMD EPYC).", "Together these used 22 vCPU-minutes."]}}